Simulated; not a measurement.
{"formula": "Y3Mg2Au3Sn", "space_group": "Amm2", "property": "electric field gradients and quadrupole couplings", "method": {"name": "r²SCAN", "program": "dft", "known_error": "These runs use's own PAW data, which differ from the ground state's."}, "notes": ["The gradients are for atoms at rest. Vzz is the tensor's principal value of largest size. A coupling is the size of eQVzz/h, for the isotope's tabulated quadrupole moment Q (Stone, IAEA, INDC(NDS)-0833, 2021). A site's number counts its element's sites in the structure's order.", "Spin–orbit coupling is left out, which can move the gradients at and beside Au and Sn. In our tests it moved some heavy elements' by next to nothing, and Bi's in Bi₂Se₃ by over half."], "caution": "Some of these results are doubtful; see the notes after them.", "values": {"sites": {"Y1": {"Vzz_1e21_V_per_m2": 0.99, "asymmetry": 0.85}, "Y2": {"Vzz_1e21_V_per_m2": -3.59, "asymmetry": 0.58}, "Mg": {"Vzz_1e21_V_per_m2": -0.39, "asymmetry": 0.69, "isotope": "25Mg", "quadrupole_coupling_size_MHz": 1.87, "highest_NQR_line_MHz": 0.521}, "Au1": {"Vzz_1e21_V_per_m2": -5.47, "asymmetry": 0.84, "Vzz_axis": "along b", "isotope": "197Au", "quadrupole_coupling_size_MHz": 72.3, "highest_NQR_line_MHz": 40.2}, "Au2": {"Vzz_1e21_V_per_m2": 8.12, "asymmetry": 0.28, "Vzz_axis": "along a", "isotope": "197Au", "quadrupole_coupling_size_MHz": 107, "highest_NQR_line_MHz": 54.4}, "Sn": {"Vzz_1e21_V_per_m2": 10.5, "asymmetry": 0.35}}}, "structure": {"cell": {"a": 4.218, "b": 12.82, "c": 7.551}, "sites": [["Y", "2a", 0, 0, 0], ["Y", "4d", 0, 0.2017, 0.3769], ["Mg", "4e", 0.5, 0.123, 0.7068], ["Au", "2a", 0, 0, 0.6036], ["Au", "4e", 0.5, 0.1705, 0.0738], ["Sn", "2b", 0.5, 0, 0.3347]], "relaxed_in": "r²SCAN", "starting_structure": "a guess, made by putting other elements into another crystal's structure, and relaxing or resizing it with learned potentials"}, "ground_state": {"method": "r²SCAN", "program": "dft", "energy_above_hull_meV_per_atom": 0, "magnetic_order": "none"}, "notes_on_the_results": {"notes": ["By Löwdin's projections in the DFT code, Au1's d orbitals hold 9.67 electrons, and dxy + dx²−y² − (dxz + dyz)/2 − dz² is −0.01, with z along the axis of Vzz; Au2's d orbitals hold 9.62 electrons, and dxy + dx²−y² − (dxz + dyz)/2 − dz² is +0.02, with z along the axis of Vzz. These counts move charge from anions to cations, so they compare only between sites with like neighbours, and to about 0.03 electron. A positive imbalance makes Vzz more positive, but uneven p orbitals, which aren't counted, often outweigh it.", "The gradient at Au1 and Au2 is less sure than the known error says. Those of linear gold(I) were 11 to 38% too small, and those of square-planar gold(III) up to 1.9 mm/s off, most of all where the measured one is near zero.", "At Y1, Y2, Mg and Sn, a coarser mesh of k-points may change the gradient by up to a quarter, or by 0.04 × 10²¹ V/m² where it is small.", "Where the asymmetry is near 1, Vzz's sign and axis say little."]}, "run_times": {"this_property": ["r²SCAN single point with electric field gradients (9 atoms, 1,920 k-points): 5.6 min on 4 vCPUs (Intel Xeon).", "r²SCAN single point with electric field gradients on a coarser k-mesh as a check (9 atoms, 960 k-points): 1.9 min on 4 vCPUs (Intel Xeon).", "r²SCAN single point (9 atoms, 432 k-points): 46 s on 4 vCPUs (AMD EPYC).", "Together these used 33 vCPU-minutes."]}}